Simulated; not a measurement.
{"formula": "NpCu2Ge2", "space_group": "I4/mmm", "property": "orbital make-up of the electronic states", "method": {"name": "r²SCAN, with Löwdin's projections of the states", "program": "our DFT code", "known_error": "In our tests on 61 crystals, our DFT code and VASP agreed within 0.05 eV on a centre and 1 point on a share nine times in ten, but another choice of orbitals often changes a share by 10 to 60% of itself, and typically moves a centre by 0.1 eV, or by 0.3 for an early metal's d and 0.7 for a metal's p."}, "notes": ["Our DFT code projects the states on free atoms' orbitals, made orthogonal by Löwdin's method, and our own script averages over energy, so counts and shares are approximate.", "A shell's centre is the mean energy of the middle 80% of its filled states, over all its element's atoms, and its marks are the means around their 10% and 90% points. Its count includes its share of the bonds, so a formally empty shell has one too.", "Energies are from the Fermi level, and states are counted down to −12 eV, or −17 for Np 6d, Ge 4s and Ge 4p. A shell may have gaps between its marks, so its centre is a mean and needn't be a level. Weight in a distant band can pull a mark far out, and the centre too.", "In reality the 5f states of Np are much changed by spin–orbit coupling and by correlation, which are left out, so their figures are only a rough guide.", "Densities of states are of both spins, and are converged to about 5%, except beside narrow peaks and in dips. Those at the Fermi level are averaged over about 0.1 eV, so beside a steep edge they take in its tail.", "The rest of the states lies in shells that aren't named, such as most elements' outer s, or in no orbital, as between the atoms. Most metals' empty p shells aren't projected on, so their neighbours' counts and shares take in part of that weight.", "The d shell of Np is wide enough to take in part of the neighbours' states, so its weight in the filled states and at the Fermi level can be too high.", "The remaining notes are on the crystal's structure and ground state.", "A partly filled 5f shell has several states in r²SCAN, and a calculation can end in one that is up to 0.1 eV per atom above the lowest, with another gap and another ranking of the magnetic orders. In our tests, r²SCAN's volumes for metals with moments on uranium, plutonium or americium ran from 6% too small to 15% too large.", "The ground state's moments on neptunium are the spins alone, without the orbital moments that spin–orbit coupling brings. The real moments on neptunium, and their order, may be quite different, and in many such metals they vanish.", "DFT can miss strong correlation in the 5f bands of neptunium, so the real states at the Fermi level may be quite different.", "r²SCAN can give a metal moments that are too large, or that the real one lacks, and can choose the wrong order."], "caution": "The crystal's structure or ground state is in some doubt; see the notes after the results.", "values": {"filled_shells": {"Np 6d": {"electrons_per_atom": 2.5, "centre_eV": -3.21, "lower_mark_eV": -9.3, "upper_mark_eV": -0.6}, "Np 5f": {"electrons_per_atom": 4.1, "centre_eV": -0.99, "lower_mark_eV": -1.8, "upper_mark_eV": -0.6}, "Cu 3d": {"electrons_per_atom": 9.7, "centre_eV": -3.57, "lower_mark_eV": -4.5, "upper_mark_eV": -2.3}, "Ge 4s": {"electrons_per_atom": 1.3, "centre_eV": -9.24, "lower_mark_eV": -11.0, "upper_mark_eV": -3.8}, "Ge 4p": {"electrons_per_atom": 3.1, "centre_eV": -3.44, "lower_mark_eV": -6.5, "upper_mark_eV": -1.0}}, "states_at_the_fermi_level_per_eV_per_atom": 0.26, "mean_states_per_eV_per_atom_in_ranges_from_the_fermi_level": {"−1.5 to 0 eV": 0.88, "−0.3 to 0 eV": 0.3, "0 to 0.3 eV": 0.23, "0 to 1.5 eV": 0.66}, "shares_at_the_fermi_level_percent": {"Ge 4p": 31, "Np 6d": 25, "Np 5f": 24, "Cu 3d": 11, "Ge 4s": 3, "the rest": 7}, "states_at_the_fermi_level_per_eV_per_atom_of_its_element": {"Np 6d": 0.32, "Np 5f": 0.31, "Cu 3d": 0.07, "Ge 4s": 0.016, "Ge 4p": 0.2}}, "structure": {"cell": {"a": 4.09, "c": 10.265}, "sites": [["Np", "2a", 0, 0, 0], ["Cu", "4d", 0, 0.5, 0.25], ["Ge", "4e", 0, 0, 0.3784]], "relaxed_in": "r²SCAN", "starting_structure": "a calculated one from the Materials Project"}, "ground_state": {"method": "r²SCAN", "program": "our DFT code", "energy_above_hull_meV_per_atom": 0, "magnetic_order": "antiferromagnetic"}, "notes_on_the_results": {"notes": ["Within 1.5 eV of the Fermi level the density of states, per eV and atom and averaged over about 0.1 eV, is highest (2.00) at −0.95 eV. It stays above half of that from −1.33 to −0.73 eV. Within 1.5 eV of the Fermi level it is lowest (0.19) at +0.30 eV.", "The remaining notes are on the crystal's structure and ground state.", "In its magnetic order, a distortion shifts atoms by up to 0.02 Å, which is averaged out in the structure that is given."]}, "run_times": {"this_property": ["Our DFT code, r²SCAN single point with density of states (10 atoms, 405 k-points, 2,601-point k-mesh for the density of states, spin-polarised): 2.0 min on 16 vCPUs (AMD EPYC)."]}}